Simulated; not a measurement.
{"formula": "SnVSe2", "space_group": "P6_3/mmc", "property": "electric field gradients and quadrupole couplings", "method": {"name": "r²SCAN", "program": "dft", "known_error": "In our tests on 74 crystals, none a known magnet or with a U, 83 quadrupole couplings lay typically 10% from the measured ones, but small ones can be far off, and in four salts with nearly degenerate d orbitals Fe's Mössbauer splittings were mostly 1.6 to 3 times too large."}, "notes": ["The gradients are for atoms at rest. Vzz is the tensor's principal value of largest size. A coupling is the size of eQVzz/h, for the isotope's tabulated quadrupole moment Q (Stone, IAEA, INDC(NDS)-0833, 2021).", "Spin–orbit coupling is left out, which can move the gradients at and beside Sn. In our tests it moved some heavy elements' by next to nothing, and Bi's in Bi₂Se₃ by over half.", "The gradients are those of the magnetic state, whose order, uneven filling of the orbitals or slight distortion can give a site a gradient or an asymmetry that the structure's symmetry forbids. Where it makes a site's atoms differ, the largest is given. An NQR line leaves out the hyperfine field of that order, which would split it.", "The remaining notes are on the crystal's structure and ground state.", "Without a U, r²SCAN can turn an insulating sulfide or selenide with moments into a metal, as r²SCAN did GaV₄S₈ in our tests, though most such metals had no gap in HSE06 either.", "r²SCAN can give a metal moments that are too large, or that the real one lacks, and can choose the wrong order."], "caution": "Some of these results are doubtful; see the notes after them.", "values": {"sites": {"Sn": {"Vzz_1e21_V_per_m2": 12.9, "asymmetry": 0.08}, "V": {"Vzz_1e21_V_per_m2": -4.16, "asymmetry": 0.54, "Vzz_axis": "along c", "isotope": "51V", "quadrupole_coupling_size_MHz": 5.23, "highest_NQR_line_MHz": 1.09}, "Se": {"Vzz_1e21_V_per_m2": 3.46, "asymmetry": 0.35}}}, "structure": {"cell": {"a": 3.412, "c": 17.936}, "sites": [["Sn", "2a", 0, 0, 0], ["V", "2c", "1/3", "2/3", 0.25], ["Se", "4e", 0, 0, 0.1642]], "relaxed_in": "r²SCAN", "starting_structure": "a calculated one, made by putting other elements into a structure from the Materials Project or the Crystallography Open Database and relaxing it with the learned potential PET-OMat"}, "ground_state": {"method": "r²SCAN", "program": "dft", "energy_above_hull_meV_per_atom": 134, "magnetic_order": "antiferromagnetic"}, "notes_on_the_results": {"notes": ["By Löwdin's projections, V's d orbitals hold 3.88 electrons, and dxy + dx²−y² − (dxz + dyz)/2 − dz² is −0.12, with z along the axis of Vzz. These counts move charge from anions to cations, so they compare only between sites with like neighbours, and to about 0.03 electron. A positive imbalance makes Vzz more positive, but uneven p orbitals, which aren't counted, often outweigh it.", "At Sn and Se, a coarser mesh of k-points may change the gradient by up to a quarter, or by 0.04 × 10²¹ V/m² where it is small.", "The remaining notes are on the crystal's structure and ground state.", "In its magnetic order, a distortion strains the crystal by up to 0.9% and shifts atoms by up to 0.08 Å, which is averaged out in the structure that is given."]}, "run_times": {"this_property": ["r²SCAN single point with electric field gradients, 2 runs (16 atoms, spin-polarised): 76 s (240 k-points) and 1.8 min (540 k-points) on 16 vCPUs.", "r²SCAN single point (16 atoms, 240 k-points, spin-polarised): 89 s on 16 vCPUs (AMD EPYC).", "Together these used 73 vCPU-minutes."]}}